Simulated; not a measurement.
{"series": "Core levels after a step on bare Co(0001): HY dissociates at a bond to H", "what_changes": "the molecule HY", "about": "These values are gathered from the members' own records, and the series may have further members that aren't given here. A pair of members is compared in the methods that have both. The methods disagree on it if two put it in opposite orders, each by more than any stated margin, and it's otherwise too close to tell if one is within that margin. Signs are counted likewise. A percentage is null where the mean size is within the margin. Agreement between methods doesn't show that they're right.", "quantities": [{"quantity": "C 1s binding energy from the Fermi level, in eV", "methods_and_checks": ["Plane-wave PAW DFT in VASP 6.6.1, as the difference of total energies with and without a core hole, corrected on a surface for the hole's periodic images. Each functional takes the same structure, which r²SCAN+rVV10 in our DFT code relaxed, mostly from a learned potential's proposal. Each element's binding energies are tied to one measured line, so the functionals' agreement on their size shows little, and it's their changes between members that test them. The runs have a frozen core, and on our test molecules r²SCAN's 2p shifts of Al, Si, P and S were on average 6 to 7% larger than all-electron PySCF's, by up to 0.6 eV, and some metals' were off by as large a share or more. A small shift whose initial- and final-state parts nearly cancel can be off by a larger one. A member with unlike atoms of an element gives the sort that its note names. Unless the quantity names an element, that atom can be of another element from one member to the next, as the one that binds comes first. Outside metals each face has its own zero, its vacuum level, so a change of binding energy between faces includes that of their potentials, and spectra wouldn't show it as it stands. Members can differ in their site and coverage, and their own records have the known errors."], "members": [{"member": "EtSH", "note": "1s of C in C2H5S, bonded to 2 H, C and S; its sort is unchecked against measurements", "r²SCAN": 284.92, "RPBE": 284.8, "PBEsol": 284.82}, {"member": "aniline", "note": "1s of C in C6H6N, bonded to H and 2 C, and to 2 Co of the surface; its sort is unchecked against measurements", "r²SCAN": 284.7, "RPBE": 284.65, "PBEsol": 284.73}], "agreement": {"margin": 0.1, "all methods": {"on_each_member's_sign": {"agree": 2, "disagree": 0}, "on_each_pair's_order": {"agree": 0, "disagree": 0, "too_close_to_tell": 1}}, "RPBE against r²SCAN": {"on_each_member's_sign": {"agree": 2, "disagree": 0}, "on_each_pair's_order": {"agree": 1, "disagree": 0}, "mean_difference": -0.085, "mean_absolute_difference_as_percent_of_the_mean_size": 0.0, "mean_absolute_difference_in_changes_between_members_as_percent_of_their_mean_size": 31.8}, "PBEsol against r²SCAN": {"on_each_member's_sign": {"agree": 2, "disagree": 0}, "on_each_pair's_order": {"agree": 0, "disagree": 0, "too_close_to_tell": 1}, "mean_difference": -0.035, "mean_absolute_difference_as_percent_of_the_mean_size": 0.0, "mean_absolute_difference_in_changes_between_members_as_percent_of_their_mean_size": 59.1}}}, {"quantity": "shift from the substrate's own line, of a surface atom that the species has changed, in eV", "methods_and_checks": ["Plane-wave PAW DFT in VASP 6.6.1, as the difference of total energies with and without a core hole, corrected on a surface for the hole's periodic images. Each functional takes the same structure, which r²SCAN+rVV10 in our DFT code relaxed, mostly from a learned potential's proposal. Each element's binding energies are tied to one measured line, so the functionals' agreement on their size shows little, and it's their changes between members that test them. The runs have a frozen core, and on our test molecules r²SCAN's 2p shifts of Al, Si, P and S were on average 6 to 7% larger than all-electron PySCF's, by up to 0.6 eV, and some metals' were off by as large a share or more. A small shift whose initial- and final-state parts nearly cancel can be off by a larger one. A member with unlike atoms of an element gives the sort that its note names. Unless the quantity names an element, that atom can be of another element from one member to the next, as the one that binds comes first. Outside metals each face has its own zero, its vacuum level, so a change of binding energy between faces includes that of their potentials, and spectra wouldn't show it as it stands. Members can differ in their site and coverage, and their own records have the known errors."], "members": [{"member": "EtSH", "note": "2p3/2 of surface Co bonded to 9 Co, and to S of the species; its own record has a doubt; its sort is unchecked against measurements", "r²SCAN": -0.11, "RPBE": -0.16, "PBEsol": -0.17}, {"member": "H₂", "note": "2p3/2 of surface Co bonded to 2 H and 9 Co; its own record has a doubt", "r²SCAN": -0.04, "RPBE": -0.15, "PBEsol": -0.18}, {"member": "H₂O", "note": "2p3/2 of surface Co bonded to 9 Co, and to O of the species; its own record has a doubt", "r²SCAN": -0.08, "RPBE": -0.14, "PBEsol": -0.15}, {"member": "NH₃", "note": "2p3/2 of surface Co bonded to 9 Co, and to N of the species; its own record has a doubt", "r²SCAN": 0.03, "RPBE": -0.01, "PBEsol": -0.02}, {"member": "aniline", "note": "2p3/2 of surface Co bonded to 9 Co, and to C and N of the species; its own record has a doubt; its sort is unchecked against measurements", "r²SCAN": -0.07, "RPBE": -0.17, "PBEsol": -0.18}], "agreement": {"margin": 0.1, "all methods": {"on_each_member's_sign": {"agree": 1, "disagree": 0, "too_close_to_tell": 4}, "on_each_pair's_order": {"agree": 2, "disagree": 0, "too_close_to_tell": 8}}, "RPBE against r²SCAN": {"on_each_member's_sign": {"agree": 1, "disagree": 0, "too_close_to_tell": 4}, "on_each_pair's_order": {"agree": 2, "disagree": 0, "too_close_to_tell": 8}, "mean_difference": -0.072, "mean_absolute_difference_as_percent_of_the_mean_size": null, "mean_absolute_difference_in_changes_between_members_as_percent_of_their_mean_size": null}, "PBEsol against r²SCAN": {"on_each_member's_sign": {"agree": 1, "disagree": 0, "too_close_to_tell": 4}, "on_each_pair's_order": {"agree": 2, "disagree": 0, "too_close_to_tell": 8}, "mean_difference": -0.086, "mean_absolute_difference_as_percent_of_the_mean_size": null, "mean_absolute_difference_in_changes_between_members_as_percent_of_their_mean_size": null}}}, {"quantity": "N 1s binding energy from the Fermi level, in eV", "methods_and_checks": ["Plane-wave PAW DFT in VASP 6.6.1, as the difference of total energies with and without a core hole, corrected on a surface for the hole's periodic images. Each functional takes the same structure, which r²SCAN+rVV10 in our DFT code relaxed, mostly from a learned potential's proposal. Each element's binding energies are tied to one measured line, so the functionals' agreement on their size shows little, and it's their changes between members that test them. The runs have a frozen core, and on our test molecules r²SCAN's 2p shifts of Al, Si, P and S were on average 6 to 7% larger than all-electron PySCF's, by up to 0.6 eV, and some metals' were off by as large a share or more. A small shift whose initial- and final-state parts nearly cancel can be off by a larger one. A member with unlike atoms of an element gives the sort that its note names. Unless the quantity names an element, that atom can be of another element from one member to the next, as the one that binds comes first. Outside metals each face has its own zero, its vacuum level, so a change of binding energy between faces includes that of their potentials, and spectra wouldn't show it as it stands. Members can differ in their site and coverage, and their own records have the known errors."], "members": [{"member": "NH₃", "note": "1s of N in NH2, bonded to 2 H, and to 2 Co of the surface", "r²SCAN": 397.6, "RPBE": 397.73, "PBEsol": 397.82}, {"member": "aniline", "note": "1s of N in C6H6N, bonded to H and C, and to 2 Co of the surface; its sort is unchecked against measurements", "r²SCAN": 398.22, "RPBE": 398.17, "PBEsol": 398.28}], "agreement": {"margin": 0.1, "all methods": {"on_each_member's_sign": {"agree": 2, "disagree": 0}, "on_each_pair's_order": {"agree": 1, "disagree": 0}}, "RPBE against r²SCAN": {"on_each_member's_sign": {"agree": 2, "disagree": 0}, "on_each_pair's_order": {"agree": 1, "disagree": 0}, "mean_difference": 0.04, "mean_absolute_difference_as_percent_of_the_mean_size": 0.0, "mean_absolute_difference_in_changes_between_members_as_percent_of_their_mean_size": 29.0}, "PBEsol against r²SCAN": {"on_each_member's_sign": {"agree": 2, "disagree": 0}, "on_each_pair's_order": {"agree": 1, "disagree": 0}, "mean_difference": 0.14, "mean_absolute_difference_as_percent_of_the_mean_size": 0.0, "mean_absolute_difference_in_changes_between_members_as_percent_of_their_mean_size": 25.8}}}]}